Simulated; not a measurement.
{"formula": "Cr(OH)3", "space_group": "R-3", "property": "electric field gradients and quadrupole couplings", "method": {"name": "r²SCAN+U (U = 1 eV on Cr)", "program": "dft", "known_error": "In our tests on 74 crystals, none a known magnet or with a U, 83 quadrupole couplings lay typically 10% from the measured ones, but small ones can be far off, and in four salts with nearly degenerate d orbitals Fe's Mössbauer splittings were mostly 1.6 to 3 times too large."}, "notes": ["The gradients are for atoms at rest. Vzz is the tensor's principal value of largest size. A coupling is the size of eQVzz/h, for the isotope's tabulated quadrupole moment Q (Stone, IAEA, INDC(NDS)-0833, 2021). A site's number counts its element's sites in the structure's order.", "The gradients are those of the magnetic state, whose order, uneven filling of the orbitals or slight distortion can give a site a gradient or an asymmetry that the structure's symmetry forbids. Where it makes a site's atoms differ, the largest is given. An NQR line leaves out the hyperfine field of that order, which would split it.", "Our tests had no ²H. Where water or a CH₃, NH₃ or NH₄ group turns, a measured coupling is an average, and can be far smaller.", "The remaining notes are on the crystal's structure and ground state.", "In our tests on oxides, the gap in r²SCAN with a U missed measured ones by 0.5 eV on average, and was about as often too wide as too narrow.", "r²SCAN+U can choose the wrong magnetic order, or give one to a crystal that really has none."], "caution": "Some of these results are doubtful; see the notes after them.", "values": {"sites": {"Cr1": {"Vzz_1e21_V_per_m2": 0.83, "asymmetry": 0.0, "isotope": "53Cr", "quadrupole_coupling_size_MHz": 3.0, "highest_NQR_line_MHz": 1.5}, "Cr2": {"Vzz_1e21_V_per_m2": 0.96, "asymmetry": 0.64, "isotope": "53Cr", "quadrupole_coupling_size_MHz": 3.5, "highest_NQR_line_MHz": 1.87}, "O1": {"Vzz_1e21_V_per_m2": -8.5, "asymmetry": 1.0, "isotope": "17O", "quadrupole_coupling_size_MHz": 5.26, "highest_NQR_line_MHz": 1.39}, "O2": {"Vzz_1e21_V_per_m2": -8.17, "asymmetry": 0.84, "Vzz_axis": "at 87° to the line to its nearest atom, an H", "isotope": "17O", "quadrupole_coupling_size_MHz": 5.06, "highest_NQR_line_MHz": 1.37}, "H1": {"Vzz_1e21_V_per_m2": 3.15, "asymmetry": 0.06, "isotope": "2H", "quadrupole_coupling_size_MHz": 0.218, "highest_NQR_line_MHz": 0.167}, "H2": {"Vzz_1e21_V_per_m2": 2.98, "asymmetry": 0.08, "isotope": "2H", "quadrupole_coupling_size_MHz": 0.206, "highest_NQR_line_MHz": 0.159}}}, "structure": {"cell": {"a": 10.528, "c": 6.49}, "sites": [["Cr", "3a", 0, 0, 0], ["Cr", "9e", 0.5, 0, 0], ["O", "18f", 0.013, 0.1654, 0.1684], ["O", "18f", 0.0438, 0.2646, 0.5898], ["H", "18f", 0.0287, 0.7894, 0.9226], ["H", "18f", 0.0862, 0.215, 0.6711]], "relaxed_in": "r²SCAN+U (U = 1 eV on Cr)", "starting_structure": "a guess, made by putting other elements into another crystal's structure, and relaxing or resizing it with learned potentials"}, "ground_state": {"method": "r²SCAN+U", "program": "dft", "energy_above_hull_meV_per_atom": 0, "magnetic_order": "ferromagnetic"}, "notes_on_the_results": {"notes": ["By Löwdin's projections, O1's p orbital along the axis of Vzz holds 1.82 electrons, and the two across it 1.62 each on average; O2's p orbital along the axis of Vzz holds 1.83 electrons, and the two across it 1.63 each on average. These counts move charge from anions to cations, so they compare only between sites with like neighbours, and to about 0.03 electron. In our tests such counts followed large changes of a gradient, but not always those of about 10%.", "Where the asymmetry is near 1, Vzz's sign and axis say little."]}, "run_times": {"this_property": ["r²SCAN+U single point with electric field gradients (28 atoms, 256 k-points, spin-polarised): 28 s on 16 vCPUs (Intel Xeon).", "r²SCAN+U single point (28 atoms, 256 k-points, spin-polarised): 54 s on 16 vCPUs (Intel Xeon).", "Together these used 22 vCPU-minutes."]}}